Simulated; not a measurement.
{"formula": "Cs2PuBr4F2", "space_group": "P-1", "property": "magnetic ordering temperature, exchange couplings and magnons", "method": {"name": "r²SCAN+U (U = 1 eV on Pu) fit to collinear orders' energies, with a classical Monte Carlo", "program": "The DFT code and UppASD 6.0.2", "known_error": "Our tests had too few crystals with such spins to give its error."}, "notes": ["These values belong to the calculated collinear order, which may well not be the real one, and another order would have others.", "The couplings are from the energies of collinear orders, with the relaxed crystal held. 18 runs were made, in cells of up to 36 atoms. The k-meshes have 12 to 18 points.", "The Curie–Weiss temperature is much rougher than an ordering temperature, and can have the wrong sign where couplings compete.", "With the same couplings, quantum spins S would have mean-field and Curie–Weiss temperatures (S + 1)/S times as large as these classical ones.", "With a U the couplings and magnons may still be too strong. Classical spins order too low, which can hide that in the temperature.", "The remaining notes are on the crystal's structure and ground state.", "An order of f orbitals can distort a crystal far more here than it really does.", "r²SCAN+U can choose the wrong magnetic order, or give one to a crystal that really has none."], "caution": "The crystal's structure or ground state is in some doubt; see the notes after the results.", "structure": {"cell": {"a": 6.246, "b": 7.345, "c": 7.515, "alpha": 65.4, "beta": 81.51, "gamma": 76.92}, "sites": [["Cs", "2i", 0.3342, 0.3512, 0.301], ["Pu", "1a", 0, 0, 0], ["Br", "2i", 0.1837, 0.8529, 0.3629], ["Br", "2i", 0.2206, 0.3303, 0.8342], ["F", "2i", 0.2583, 0.7993, 0.9263]], "relaxed_in": "r²SCAN+U (U = 1 eV on Pu)", "starting_structure": "a calculated one from the Alexandria database"}, "values": {"curie_temperature_K": null}, "ground_state": {"method": "r²SCAN+U", "program": "dft", "energy_above_hull_meV_per_atom": 55, "magnetic_order": "ferromagnetic", "kind_of_order_is_decided_in_this_method": false}, "notes_on_the_results": {"notes": ["Because of the f moments of Pu, none of the figures below is given as a value.", "They are fitted to E = −Σ J e·e over pairs of unit vectors, so a positive J favours parallel spins. There are 6 couplings, out to 9.0 Å, which take in those of longer bonds. Of the couplings, 2 are too small to tell from none, and taken as none. The fit misses the energies by 0.00 meV per spin, where those energies span 0.26 meV per spin. The spins are Pu 4.0 μB, by the orders' net moments. Spin–orbit coupling is left out, and the functional describes the f moments of Pu badly, so what follows may be far from the truth.", "The chief couplings in meV, each with the first atom's number of such neighbours: Pu–Pu +0.02 (2 at 6.25 Å), +0.01 (2 at 7.34 Å), 0.00 (2 at 7.52 Å), +0.10 (2 at 8.03 Å).", "All of one atom's couplings add up to: Pu +0.26 meV.", "In the model this order is stable against every small turn, so no spiral, canting or other order lies lower.", "In a classical Monte Carlo (UppASD) it orders at 0.56 K, against 1.0 K in mean field. The Curie–Weiss temperature is +1.0 K for these classical spins.", "Magnons, by UppASD's linear spin-wave theory without anisotropy: their band is 0.26 meV wide, and the stiffness D of ħω = Dq² is 0.64 meV Å², the geometric mean of three principal values that run from 0.20 to 3.4. That is an exchange stiffness A of 0.00 pJ/m.", "The remaining notes are on the crystal's structure and ground state.", "The crystal's relaxation moved far from the starting structure.", "The crystal's relaxation began in space group C2/m with 9 atoms in the primitive cell, and didn't keep that symmetry.", "The ground state's moments on plutonium are the spins alone, without the orbital moments that spin–orbit coupling brings. The real moments on plutonium, and their order, may be quite different, or they may vanish.", "The magnetic order is undecided, since the lowest states are too close to rank with confidence.", "The gap depends on the order: in r²SCAN+U and on the same k-points, another state, with opposed spins and no net moment, has a gap that is 0.10 eV wider."]}, "run_times": {"this_property": ["r²SCAN+U single point, 18 runs (spin-polarised): from 32 s (18 atoms, 18 k-points) to 3.3 min (36 atoms, 12 k-points) on 16 vCPUs, summing to 17 min.", "UppASD, classical Heisenberg Monte Carlo temperature scan with the model's ground state and spin waves (1 spin and 4 couplings per cell, supercells of some thousands of spins): 15 s on 16 vCPUs (Intel Xeon).", "Together these used 4.6 vCPU-hours."]}}